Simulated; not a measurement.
{"formula": "Ca8Rh2Zn", "space_group": "Cm", "property": "electric field gradients and quadrupole couplings", "method": {"name": "r²SCAN", "program": "dft", "known_error": "In our tests on 74 crystals, 83 quadrupole couplings of various elements lay typically 10% from the measured ones, and within 25% four times in five, though small ones can be far off."}, "notes": ["The gradients are for atoms at rest. Vzz is the tensor's principal value of largest size. A coupling is the size of eQVzz/h, for the isotope's tabulated quadrupole moment Q (Stone, IAEA, INDC(NDS)-0833, 2021). A site's number counts its element's sites in the structure's order."], "caution": "Some of these results are doubtful; see the notes after them.", "values": {"sites": {"Ca1": {"Vzz_1e21_V_per_m2": 1.98, "asymmetry": 0.73, "isotope": "43Ca", "quadrupole_coupling_size_MHz": 1.95, "highest_NQR_line_MHz": 0.394}, "Ca2": {"Vzz_1e21_V_per_m2": 2.67, "asymmetry": 0.18, "isotope": "43Ca", "quadrupole_coupling_size_MHz": 2.63, "highest_NQR_line_MHz": 0.562}, "Ca3": {"Vzz_1e21_V_per_m2": -3.21, "asymmetry": 0.61, "isotope": "43Ca", "quadrupole_coupling_size_MHz": 3.17, "highest_NQR_line_MHz": 0.652}, "Ca4": {"Vzz_1e21_V_per_m2": -1.72, "asymmetry": 0.37, "isotope": "43Ca", "quadrupole_coupling_size_MHz": 1.7, "highest_NQR_line_MHz": 0.359}, "Ca5": {"Vzz_1e21_V_per_m2": 2.74, "asymmetry": 0.41, "isotope": "43Ca", "quadrupole_coupling_size_MHz": 2.7, "highest_NQR_line_MHz": 0.568}, "Rh": {"Vzz_1e21_V_per_m2": -4.44, "asymmetry": 0.18}, "Zn": {"Vzz_1e21_V_per_m2": -1.83, "asymmetry": 0.64, "Vzz_axis": "at 78° to its shortest bond (to Ca)", "isotope": "67Zn", "quadrupole_coupling_size_MHz": 5.41, "highest_NQR_line_MHz": 1.52}}}, "structure": {"cell": {"a": 8.883, "b": 13.118, "c": 5.926, "beta": 104.94}, "sites": [["Ca", "2a", 0, 0, 0], ["Ca", "2a", 0.2463, 0, 0.5894], ["Ca", "4b", 0.1196, 0.2638, 0.7888], ["Ca", "4b", 0.3204, 0.3645, 0.3739], ["Ca", "4b", 0.4206, 0.1362, 0.2009], ["Rh", "4b", 0.1215, 0.1858, 0.2916], ["Zn", "2a", 0.6189, 0, 0.9088]], "relaxed_in": "r²SCAN", "starting_structure": "a calculated one from the Alexandria database"}, "ground_state": {"method": "r²SCAN", "program": "dft", "energy_above_hull_meV_per_atom": 68, "magnetic_order": "none"}, "notes_on_the_results": {"notes": ["At Ca1, Ca2, Ca3, Ca4, Ca5 and Rh, a coarser mesh of k-points may change the gradient by up to a quarter, or by 0.04 × 10²¹ V/m² where it is small."]}, "run_times": {"this_property": ["r²SCAN single point with electric field gradients, 2 runs (11 atoms): 49 s (640 k-points) and 56 s (324 k-points) on 16 vCPUs (Intel Xeon)."]}}